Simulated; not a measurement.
{"formula": "YbMnF7", "space_group": "P2_1", "property": "magnetic ground state among collinear orders", "method": {"name": "r²SCAN+U (U = 1.7 eV on Mn)", "program": "dft", "known_error": "On oxides and halides with a U in our tests, it told rightly whether a magnet has a net moment or is an antiferromagnet in 158 of 184, missed measured ordered moments by 0.3 μB on average, and gave an order to 10 of 11 that really have none."}, "notes": ["The moments are spins alone, and a site's is that within a sphere whose radius is about 0.4 of its atom's shortest bond.", "A label such as F5 counts that element's sites, in the structure's order.", "The values with spin–orbit coupling rest on a further run, with no atom moved and the spins started along c. All the others leave it out.", "r²SCAN binds trivalent Yb too weakly, by about 0.6 eV for each Yb atom beyond its usual error, and divalent YbCl₂ by 0.4, in our tests against measurement. It also puts Yb's filled 4f levels too high, which narrows the gap of a compound of divalent Yb or closes it.", "Beside the open 4f shell of trivalent Ce, Eu or Yb, the gap in r²SCAN+U usually opens at the 4f levels, and was 4 to 8 times too narrow in our tests on five oxides.", "With spin–orbit coupling a gap in r²SCAN+U is usually too narrow, so it needn't be nearer the real one than the gap without."], "caution": "Some of these results are doubtful; see the notes after them.", "values": {"magnetic_order": "ferrimagnetic", "kind_of_order_is_decided_in_this_method": false, "net_moment_μB_per_formula_unit": 2.0, "magnetisation_T": 0.2, "site_moments_μB": {"Yb": -0.98, "Mn": 2.47, "F5": 0.03}, "with_spin_orbit": {"sizes_of_spin_moments_μB": {"Yb": 0.89, "Mn": 2.47}, "net_spin_moment_μB_per_formula_unit": 2.08}, "without_it_on_the_same_k_points": {"sizes_of_spin_moments_μB": {"Yb": 0.98, "Mn": 2.47}, "net_spin_moment_μB_per_formula_unit": 2.0}, "list_of_orders": [{"order": "spins opposed in all of the Mn–Mn pairs at 5.09 Å, none at 5.15 Å and all of the Mn–Yb pairs at 3.90 Å", "energy_meV_per_magnetic_atom": -2.2}, {"order": "spins opposed in none of the Mn–Mn pairs at 5.09 Å, all at 5.15 Å and none of the Mn–Yb pairs at 3.90 Å", "energy_meV_per_magnetic_atom": -2.0}, {"order": "spins opposed in all of the Mn–Mn pairs at 5.09 Å, none at 5.15 Å and none of the Mn–Yb pairs at 3.90 Å", "energy_meV_per_magnetic_atom": -1.9}, {"order": "the ground state's order (spins opposed in none of the Mn–Mn pairs at 5.09 Å, none at 5.15 Å and all of the Mn–Yb pairs at 3.90 Å)", "energy_meV_per_magnetic_atom": -1.7}, {"order": "parallel spins", "energy_meV_per_magnetic_atom": 0}]}, "structure": {"cell": {"a": 5.696, "b": 5.347, "c": 7.865, "beta": 103.94}, "sites": [["Yb", "2a", 0.1541, 0, 0.1933], ["Mn", "2a", 0.3167, 0.9856, 0.7244], ["F", "2a", 0.0704, 0.3175, 0.0241], ["F", "2a", 0.1188, 0.2543, 0.708], ["F", "2a", 0.0593, 0.7774, 0.6893], ["F", "2a", 0.2842, 0.9932, 0.4892], ["F", "2a", 0.3617, 0.9676, 0.9572], ["F", "2a", 0.4951, 0.2113, 0.2683], ["F", "2a", 0.4148, 0.6826, 0.2482]], "relaxed_in": "r²SCAN+U (U = 1.7 eV on Mn)", "starting_structure": "a guess, made by putting other elements into another crystal's structure, and relaxing or resizing it with learned potentials"}, "ground_state": {"method": "r²SCAN+U", "program": "dft", "energy_above_hull_meV_per_atom": 0}, "notes_on_the_results": {"notes": ["By their coarse meshes of k-points, the list's energies can be several meV off.", "The crystal's relaxation moved far from the starting structure.", "The magnetic order is undecided, since the lowest states are too close to rank with confidence. One of them has opposed spins and no net moment, and the values are for another. Spins are opposed in all of the Mn–Yb pairs at 3.90 Å and in all at 3.91 Å.", "This is the lowest state found from 20 collinear starts. The list's distances and energies, per Yb or Mn atom, are from rougher runs with fewer k-points, on the structure relaxed from parallel spins. With the full k-points, and relaxed only where that promised a gain, this state lies 1.7 meV per Yb or Mn atom below parallel spins. Relaxing this order promised next to no gain, so its structure is the one to which the parallel start relaxed. The order that is lowest in the list has no final run to set against this one, so the pattern of the opposed spins is in doubt. The gap depends on the order: in r²SCAN+U and on the same k-points, another state, with opposed spins and no net moment, has a gap that is 0.10 eV wider. The list leaves out further states, from −1.8 up."]}}